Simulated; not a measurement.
{"formula": "Bi2MgO6", "space_group": "P4_2/mnm", "property": "point defect", "of": {"defect": "Li on Mg's site"}, "method": {"name": "HSE06 supercell at one k-point, with the atoms held where r²SCAN left them after a search in PBEsol, and corrected for its size", "program": "VASP 6.6.1, with our DFT code for the band gap and the permittivities, and pydefect 0.10.1 for the correction", "known_error": "Only two deep acceptors' levels were checked, which were 0.06 and 0.13 eV deeper than measured."}, "notes": ["Charges from +1 to −1 were calculated, in a supercell of 72 atoms whose images lie 9.7 Å apart. There, at one mean-value k-point, away from Γ, VASP relaxed eight defect structures with PBEsol, and then, with r²SCAN, the best at each charge that the defect held. A relaxation stops, often at its first step in the second functional, once it is predicted to gain under 4 meV more in the first or 8 meV in the second, and that gain is counted. One that runs out of steps may have up to 50 meV left. The size correction (after Kumagai and Oba) uses a static permittivity of 12.0 to 16.0 by axis, from our DFT code's perturbation theory with r²SCAN. That functional gives this crystal a direct gap of only 0.10 eV, so the permittivity is a rough one, from a coarse k-mesh that avoids the points of high symmetry.", "This Li has no valence electron left to give once the defect's charge is −1, so at +1 the further holes are on the host's atoms, some of which may have formed a new bond. Only the nearest neighbours are listed, so longer bonds may be left out.", "The remaining notes are on the crystal's structure and ground state.", "The ground state's two gaps alone don't show whether spin–orbit coupling has inverted the bands."], "caution": "Some of these results are doubtful; see the notes after them.", "values": {"host_band_gap_eV": 1.04, "stable_charges": null, "transition_levels": [{"charges": "+1/-1", "above_valence_band_eV": null, "below_conduction_band_eV": null}]}, "structure": {"cell": {"a": 4.843, "c": 9.762}, "sites": [["Bi", "4e", 0, 0, 0.333], ["Mg", "2a", 0, 0, 0], ["O", "4f", 0.3035, 0.3035, 0], ["O", "8j", 0.3075, 0.3075, 0.3344]], "relaxed_in": "r²SCAN", "starting_structure": "a calculated one from the Materials Project"}, "ground_state": {"method": "r²SCAN", "program": "our DFT code", "energy_above_hull_meV_per_atom": 14, "magnetic_order": "none"}, "notes_on_the_results": {"notes": ["VASP then ran HSE06 on two of the defect's structures and on the perfect cell, with the atoms held. Those are the states that were stable in r²SCAN or might become so, and the hybrid hasn't tested any other charge. The valence-band top is the perfect cell's highest level, moved by r²SCAN's step from its k-point to the true top, and the gap of 1.0 eV is HSE06's by our DFT code. These values leave out spin–orbit coupling, which widens the ground state's gap by 0.04 eV.", "As the Fermi level rises through the gap, the defect's charge seems to go from +1 to −1. (+1/−1) isn't settled: at a charge of 0, not every starting structure settled in the search for a distortion that traps its electron. Whatever that state's energy, the charges +1 and −1 cross 0.83 eV above the valence-band top and 0.21 eV below the conduction-band bottom, so the donor level is at least that deep. The charge of −1 may not be stable at all, since the state at a charge of 0 may lie lower.", "Counting from the valence-band top, the study from r²SCAN's energies, in the same gap, has (+1/−1) unsettled at 0.78 eV.", "At a charge of −1, it has 6 O at 2.05 to 2.10 Å, where Mg had 6 O at 2.08 Å. At a charge of +1, it has 6 O at 1.91 to 2.18 Å, where Mg had 6 O at 2.08 Å, and lies 0.3 Å off the site, and one O atom has moved 1.0 Å off its site.", "At a charge of +1, HSE06 leaves a force of 1.2 eV/Å, net of any in the perfect cell, on an atom, so that state might gain up to some tenths of an eV by relaxing.", "Not every starting structure settled in the search for a distortion that traps an electron at a charge of +1, so a lower state at a charge of 0 may have been missed.", "In r²SCAN the crystal's bands meet or nearly do, so its step to the valence-band top is rough.", "The remaining notes are on the crystal's structure and ground state.", "In r²SCAN, a gap as narrow as this crystal's is often half the real one, or less."]}, "run_times": {"this_property": ["Our DFT code, HSE06 single point (18 atoms, 64 k-points): 32 s on 16 vCPUs (AMD EPYC).", "Our DFT code, r²SCAN single point with band energies (18 atoms, 72 k-points, bands at 4 k-points): 19 s on 4 vCPUs (Intel Xeon).", "Our DFT code, r²SCAN DFPT permittivity and Born charges with their ground state (18 atoms, 75 k-points): 2.5 min on 16 vCPUs (AMD EPYC).", "Our DFT code, r²SCAN DFPT Γ-point phonons with their ground state (18 atoms, 75 k-points): 15 min on 16 vCPUs (AMD EPYC).", "pydefect, finite-size charge corrections, 9 runs: 2 to 3 s each on 4 vCPUs, summing to 26 s.", "Its runs, timed or not, include those on the perfect crystal, and the semilocal search for the defect's structures."]}}